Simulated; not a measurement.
{"step": "Ta(N(CH3)2)* + H* → Ta* + HN(CH3)2*", "face": "Al₃Ta(110)", "about": "Part of a network of reactions for the thermal atomic layer deposition of Al3Ta on itself. The slab was cut from the crystal at rev-vdW-DF2's lattice (a = 3.846, c = 8.550 Å), and is 8.1 Å thick, with its lowest 57% of atoms held and Al outermost. In rev-vdW-DF2 it had the lowest surface energy of 23 endings of 9 low-index faces that aren't polar, each in its smallest cell, at chemical potentials midway between those of the film's equilibria with its two neighbouring solids. In rev-vdW-DF2's tests of this slab with Cl, CO and an adatom, a finer k-mesh than the energies' moved an energy of adsorption by up to 0.01 eV (0.7%), a wider cell (where the site was the same) by 0.01 eV (0.6%), and more held layers by 0.04 eV (2.3%), where the percentages are of those energies' mean size.", "method": "Plane-wave PAW DFT in our DFT code. rev-vdW-DF2 made the structures and vibrations, from starts that learned potentials proposed, and r²SCAN+rVV10, optB88-vdW and RPBE are single points on those structures. optB88-vdW is close kin to rev-vdW-DF2, so their agreement shows little, and RPBE has no dispersion, so it binds large fragments too weakly. A star marks what is adsorbed. Each fragment is alone in its cell on a clean face, where a film that grows is crowded and rough. Energies are electronic, with no zero-point energy unless they say so. The slab is Al66Ta18, with its lowest 48 atoms held, in a cell of 1.40 nm² by 25 Å, with a dipole correction. Its k-mesh is 2×2 shifted for structures and 3×3 for energies, which are extrapolated from a Gaussian smearing of 0.2 eV. Each energy had a search for lower electronic states. rev-vdW-DF2's also tested for a magnet, and the other methods have spin only where it found one. Wavenumbers are with the slab held still, so by the reduced mass the stretch of a bond to one of its atoms is too low, by up to about half where that atom is much the lighter. Reactants and products are each at their lowest found, and apart, from runs that aren't among those timed here. Atoms count as bonded within 1.22 times the sum of their covalent radii plus 0.1 Å, and hollows of different stacking aren't told apart.", "search": "The learned potential PET-MAD began 18 scans and 40 guesses with the bonds half made, and refined the lowest, which it also tried at 24 other places. Another learned potential climbed from 32 copies of the lowest tops. DFT tried 2 of the lowest paths, and a lower one may exist. Moves between sites and conformers are taken to be faster than the step. One calculator jumped between all these structures, which is the likely cause of any warning on its trajectory's energy.", "known_errors": ["Against 15 barriers of small molecules on Ru, Rh, Ir and NiAl, derived from measurements (three are those of functionals that match molecular beams, one of them RPBE), the mean absolute error was 0.41 eV (46% of the mean size) in rev-vdW-DF2, 0.50 (55%) in r²SCAN+rVV10, 0.35 (39%) in optB88-vdW and 0.16 (18%) in RPBE. On average rev-vdW-DF2 put the 7 from the gas 0.56 eV (77%) too low, the 5 splittings on the surface 0.29 eV (31%) too low and the 3 recombinations 0.28 eV (22%) too high. In rev-vdW-DF2, 29 differences between them of over 0.2 eV (0.87 on average) were 58% off, and 86% had the right sign. So rev-vdW-DF2 missed our pass mark (0.2 eV and 25%, with differences under 50% off and 85% right in sign). RPBE met it. Trends between faces are barely tested. No measured case had a halogen, a precursor or a large ligand, or was on Mo or a silicide.", "In all 26 whole reactions that were checked against tabulated enthalpies (of metal halides, carbonyls and RuO₄), all four methods put the way from the gaseous precursor to the film too far uphill, by a mean 1.6 to 1.9 eV a molecule (47% to 57% of the mean size). Their spread doesn't show this error, and how it's shared among the steps is unknown.", "A random 162 steps were searched again on PET-MAD alone, about three times as hard and from another seed. In rev-vdW-DF2 its top was over 0.1 eV lower (about 14% of a typical barrier) in 24, and that much higher in 11. Only 10 of the lower ones were converged saddles that lead to the products, and those were at most 0.5 eV lower.", "As a test of the program alone, VASP made r²SCAN+rVV10 single points on the same structures for 1099 steps of smaller fragments without spin. Its barriers differed from our DFT code's by a mean 0.004 eV (0.6% of their mean size), and by at most 0.03."], "outcome": "The top is a saddle that was converged on DFT's forces, with a negative curvature along its mode. DFT relaxations from its two sides gave the structures before and after it. Those could stop at 0.05 eV/Å, so either may be a shelf and no true minimum. It's the highest point of a path of several stages, not all of which DFT followed.", "top_above_the_reactants_eV": {"r²SCAN+rVV10": 1.23, "optB88-vdW": 1.05, "RPBE": 1.27}, "reaction_energy_eV": {"rev-vdW-DF2": 0.38, "r²SCAN+rVV10": 0.54, "optB88-vdW": 0.43, "RPBE": 0.6, "range": "0.22 eV, 45% of their mean size (0.16 eV without RPBE)", "signs": "agree"}, "rates": {"about": "By transition-state theory, at kT/h over the highest in free energy of the top and the two sides, with no tunnelling, diffusion or count of equivalent paths. Where two fragments meet, a constant is per site, and is to be multiplied by both coverages. The adsorbate's atoms vibrate harmonically on a rigid slab, with imaginary modes and those under 50 cm⁻¹ raised to that, which understates the entropy of what is loosely bound.", "°C": [200, 300, 400], "forward": {"rev-vdW-DF2_zero_point_change_to_the_top_eV": 0.17, "rev-vdW-DF2_prefactor_over_the_top_at_300_°C_per_s": "2.4e+12", "log10_rate_constant_per_s": {"rev-vdW-DF2": [-0.2, 2.0, 3.5], "r²SCAN+rVV10": [-2.5, 0.1, 1.9], "optB88-vdW": [-0.6, 1.6, 3.2], "RPBE": [-2.9, -0.2, 1.6], "range": [2.7, 2.2, 1.9], "range_without_RPBE": [2.3, 1.9, 1.6]}}, "backward": {"rev-vdW-DF2_zero_point_change_to_the_top_eV": -0.04, "rev-vdW-DF2_prefactor_over_the_top_at_300_°C_per_s": "5.5e+12", "log10_rate_constant_per_s": {"rev-vdW-DF2": [6.5, 7.6, 8.4], "r²SCAN+rVV10": [5.8, 7.0, 7.9], "optB88-vdW": [6.5, 7.7, 8.4], "RPBE": [6.1, 7.3, 8.1], "range": [0.7, 0.7, 0.5], "range_without_RPBE": [0.7, 0.7, 0.5]}}}, "in_rev-vdW-DF2": {"apart": {"Ta(N(CH3)2)*": "Ta to 5 Al", "H*": "H to 2 Al", "Ta*": "Ta to 6 Al and 1 Ta", "HN(CH3)2*": "N to 1 Al"}, "along_the_path": {"before": {"eV_against_the_top_on_the_structures_mesh": -0.88, "parting_Ta1–N6_Å": 2.31, "forming_N6–H11_Å": 1.03, "bonded": "Ta to 5 Al and 1 Ta"}, "top": {"eV_against_the_top_on_the_structures_mesh": 0.0, "parting_Ta1–N6_Å": 2.94, "forming_N6–H11_Å": 1.03, "bonded": "Ta to 5 Al and 1 Ta"}, "after": {"eV_against_the_top_on_the_structures_mesh": -0.13, "parting_Ta1–N6_Å": 3.4, "forming_N6–H11_Å": 1.04, "bonded": "Ta to 5 Al and 1 Ta; N to 1 Al"}}, "at_the_top": {"bonds_to_the_slab_Å": {"Ta1–Ta(s)": [2.49], "Ta1–Al(s)": [2.67, 2.7, 2.79, 2.85, 3.12]}, "own_bonds_Å": {"C2–N6": 1.48, "N6–C7": 1.48}, "bader_charge_e": -0.55, "bader_charges_e": {"Ta1": -0.47, "C2": 0.28, "N6": -1.05, "C7": 0.3}, "work_function_eV": {"clean": 4.01, "with_it": 3.42}, "d_band_centre_of_the_bonded_atoms_when_clean_eV": 0.47, "largest_move_of_a_slab_atom_Å": 0.31, "wavenumbers_cm-1": "93i 58 64 69 97 112 152 160 190 222 285 397 839 941 984 1041 1097 1171 1224 1357 1384 1406 1422 1436 1441 1448 2902 2911 2966 2989 3021 3021 3181", "structure_Å": "Ta1 0.00 0.00 1.07; C2 1.83 -3.10 3.07; H3 2.66 -3.64 2.59; H4 0.88 -3.57 2.77; H5 1.94 -3.16 4.16; N6 1.85 -1.69 2.60; C7 3.05 -0.98 3.07; H8 3.16 -1.05 4.17; H9 3.01 0.07 2.76; H10 3.94 -1.44 2.61; H11 1.02 -1.24 3.04; Ta(s) 0.34 -0.04 -1.40; Al(s) -2.37 -0.02 -0.95; Al(s) -1.12 2.28 0.24; Al(s) 1.61 -2.15 0.12; Al(s) 1.62 2.11 0.21; Al(s) -1.12 -2.32 0.26"}}, "run_times": ["a search for a fragment's poses with the learned potential PET-MAD (94 atoms): 632 s on 16 vCPUs (AMD EPYC).", "a search for a step's saddles with the learned potential PET-MAD (95 atoms): 2,448 s on 16 vCPUs (Intel Xeon).", "rev-vdW-DF2 search for a saddle and its ends in our DFT code, with the learned potential PET-MAD choosing the steps (95 atoms): 753 s on 16 vCPUs (AMD EPYC).", "rev-vdW-DF2 relaxation of a slab in our DFT code (84 atoms): 35 s on 16 vCPUs (AMD EPYC).", "rev-vdW-DF2 single point on a slab in our DFT code, with a search for lower electronic states, 3 runs (84 to 95 atoms): 18 to 240 s each on 16 vCPUs (AMD EPYC).", "r²SCAN+rVV10 single point on a slab in our DFT code, with a search for lower electronic states, 2 runs (84 to 95 atoms): 126 to 234 s each on 16 vCPUs (AMD EPYC).", "optB88-vdW single point on a slab in our DFT code, with a search for lower electronic states, 2 runs (84 to 95 atoms): 29 to 52 s each on 16 vCPUs (AMD EPYC).", "RPBE single point on a slab in our DFT code, with a search for lower electronic states, 2 runs (84 to 95 atoms): 28 to 67 s each on 16 vCPUs (AMD EPYC).", "searches for saddles and their ends with a learned potential, and not DFT (95 atoms): 19 s on one shared H100.", "rev-vdW-DF2 force constants of an adsorbate by finite differences in our DFT code, 2 runs (95 atoms): 585 to 816 s each on 16 vCPUs (AMD EPYC, Intel Xeon)."]}